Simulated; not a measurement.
{"formula": "K2ZnSnO4", "space_group": "I-4", "property": "orbital make-up of the electronic states", "method": {"name": "r²SCAN, with Löwdin's projections of the states", "program": "our DFT code", "known_error": "In our tests on 61 crystals, our DFT code and VASP agreed within 0.05 eV on a centre and 1 point on a share nine times in ten, but another choice of orbitals often changes a share by 10 to 60% of itself, and typically moves a centre by 0.1 eV, or by 0.3 for an early metal's d and 0.7 for a metal's p."}, "notes": ["Our DFT code projects the states on free atoms' orbitals, made orthogonal by Löwdin's method, and our own script averages over energy, so counts and shares are approximate.", "A shell's centre is the mean energy of the middle 80% of its filled states, over all its element's atoms, and its marks are the means around their 10% and 90% points. Its count includes its share of the bonds, so a formally empty shell has one too.", "What a shell has below the lowest energy that is counted, as in the 2s bands of N, O and F, is left out, so its count can be short.", "In our tests against measurement (in arXiv:1505.05245 and arXiv:2007.11150), r²SCAN put the d states of Zn and Cd 1.6 to 3.2 eV too high.", "Energies are from the valence-band top, and states are counted down to −12 eV, or −17 for K 3p, Zn 3d and Sn 5s. A shell may have gaps between its marks, so its centre is a mean and needn't be a level. Weight in a distant band can pull a mark far out, and the centre too.", "The shares of the highest filled and the lowest empty state are means over any states that are degenerate with them. Those within 0.3 eV can differ, since a flatter band nearby can outweigh that state.", "These states are calculated without spin–orbit coupling, which would split Sn 5p.", "The remaining notes are on the crystal's structure and ground state.", "The gap of an oxide of Zn, Cd, In or tetravalent Sn in r²SCAN is often half the real one."], "caution": "Some of these results are doubtful; see the notes after them.", "values": {"filled_shells": {"K 3p": {"electrons_per_atom": 6.0, "centre_eV": -12.15, "lower_mark_eV": -12.3, "upper_mark_eV": -12.0}, "Zn 3d": {"electrons_per_atom": 10.0, "centre_eV": -4.1, "lower_mark_eV": -4.8, "upper_mark_eV": -1.6}, "Sn 5s": {"electrons_per_atom": 0.7, "centre_eV": -5.84, "lower_mark_eV": -6.3, "upper_mark_eV": -3.3}, "Sn 5p": {"electrons_per_atom": 1.0, "centre_eV": -2.96, "lower_mark_eV": -4.7, "upper_mark_eV": -1.5}, "O 2p": {"electrons_per_atom": 5.2, "centre_eV": -1.83, "lower_mark_eV": -4.7, "upper_mark_eV": -0.5}}, "shares_within_0.3_eV_of_the_valence_band_top_percent": {"O 2p": 81, "Zn 3d": 15, "the rest": 3}, "shares_within_0.3_eV_of_the_conduction_band_bottom_percent": {"O 2p": 19, "Sn 5s": 12, "the rest": 69}, "shares_of_the_highest_filled_state_percent": {"O 2p": 82, "Zn 3d": 15, "the rest": 3}, "shares_of_the_lowest_empty_state_percent": {"O 2p": 15, "Sn 5s": 12, "the rest": 73}}, "structure": {"cell": {"a": 5.877, "c": 7.645}, "sites": [["K", "2a", 0, 0, 0], ["K", "2c", 0, 0.5, 0.25], ["Zn", "2b", 0, 0, 0.5], ["Sn", "2d", 0, 0.5, 0.75], ["O", "8g", 0.1505, 0.2561, 0.618]], "relaxed_in": "r²SCAN", "starting_structure": "a calculated one from the Alexandria database"}, "ground_state": {"method": "r²SCAN", "program": "our DFT code", "energy_above_hull_meV_per_atom": 26, "magnetic_order": "none"}, "notes_on_the_results": {"notes": ["The highest energy at which K 3p holds most of the states is −11.95 eV, and the next band begins 5.55 eV above that.", "The rest of the states lies in shells that aren't named, such as most elements' outer s, or in no orbital, as between the atoms. At the conduction-band bottom it is so large that the named shells are a poor description. Most metals' empty p shells aren't projected on, so their neighbours' counts and shares take in part of that weight."]}, "run_times": {"this_property": ["Our DFT code, r²SCAN single point with density of states (8 atoms, 6×6×6 k-mesh, 13×13×13 k-mesh for the density of states): 19 s on 16 vCPUs (Intel Xeon)."]}}